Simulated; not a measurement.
{"formula": "Nb2PdSe2S4", "space_group": "C2/m", "property": "band gap", "method": {"name": "HSE06, without phonons or spin–orbit coupling, but for the values that name the coupling", "program": "dft", "known_error": "In our tests on nine compounds of Pd, Pt or Ir without moments, none an oxide, fluoride or chloride, HSE06 missed the measured gap by 0.3 eV on average, either way."}, "notes": ["HSE06's band edges were sought on its k-mesh, at points where the ground state's bands lie at or near their edges, and where its own levels pointed to a narrower gap. So a place that symmetry doesn't fix is usually taken from those bands, and is only rough.", "The change that spin–orbit coupling makes to the gap is from HSE06 made self-consistent with it.", "Coordinates of k are in the reciprocal axes of the conventional cell."], "values": {"band_gap_eV": 0.11, "gap_type": "indirect", "valence_top_at": "zone-boundary point k = (0, 0, 0.5)", "conduction_bottom_at": "near k = (0.13, 0.52, −0.04)", "least_direct_gap_eV": 0.41, "least_direct_gap_at": "near k = (0.52, 0, −0.03)", "band_gap_with_spin_orbit_eV": 0.11, "least_direct_gap_with_spin_orbit_eV": 0.41}, "structure": {"cell": {"a": 12.242, "b": 3.327, "c": 10.408, "beta": 118.77}, "sites": [["Pd", "2a", 0, 0, 0], ["Nb", "4i", 0.3124, 0, 0.7025], ["Se", "4i", 0.2287, 0, 0.1321], ["S", "4i", 0.0166, 0, 0.2333], ["S", "4i", 0.3399, 0, 0.4681]], "relaxed_in": "r²SCAN+rVV10", "starting_structure": "a calculated one from the Open Quantum Materials Database"}, "ground_state": {"method": "r²SCAN+rVV10", "program": "dft", "energy_above_hull_meV_per_atom": 15, "band_gap_eV": 0.0, "magnetic_order": "none"}, "run_times": {"this_property": ["HSE06 single point with band energies, 6 runs (9 atoms): from 16 s (54 k-points, bands at 8 k-points) to 26 s (108 k-points, bands at 11 k-points) on 16 vCPUs (AMD EPYC), summing to 2.1 min.", "HSE06 single point, 2 runs (9 atoms): 15 s (54 k-points) and 16 s (108 k-points) on 16 vCPUs (AMD EPYC).", "r²SCAN+SOC single point with band energies (9 atoms, 160 k-points, with a search for the band edges over many further k-points): 18 s on 16 vCPUs (AMD EPYC).", "HSE06+SOC single point with band energies, 3 runs (9 atoms, 54 k-points): from 2.5 min (bands at 3 k-points) to 2.6 min (bands at 10 k-points) on 16 vCPUs (AMD EPYC), summing to 7.8 min.", "r²SCAN single point (9 atoms, 54 k-points): 9 s on 4 vCPUs (AMD EPYC).", "r²SCAN single point (9 atoms, 480 k-points): 11 s on 16 vCPUs (AMD EPYC).", "r²SCAN single point with band energies, 2 runs (9 atoms, 240 k-points): 12 s (bands at 346 k-points) and 24 s (bands at 1,215 k-points) on 16 vCPUs (AMD EPYC).", "r²SCAN single point with band energies (9 atoms, 240 k-points, bands at 42 k-points): 22 s on 4 vCPUs (AMD EPYC).", "Together these used 3.1 vCPU-hours."]}}